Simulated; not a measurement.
{"fragment": "Hf(NH2)F4", "formula": "HfH2NF4", "face": "HfN(100)", "about": "Part of a network of reactions for the thermal atomic layer deposition of HfN on itself. The slab was cut from the crystal at rev-vdW-DF2's lattice (a = 4.529 Å), and is 6.9 Å thick, with its lowest 50% of atoms held and Hf and N outermost. In rev-vdW-DF2 it had the lowest surface energy of 6 endings with the film's own formula, of 6 low-index faces that aren't polar, each in its smallest cell. In rev-vdW-DF2's tests of this slab with Cl, CO and an adatom, a finer k-mesh than the energies' moved an energy of adsorption by up to 0.02 eV (1.1%), a wider cell (where the site was the same) by 0.01 eV (0.6%), and more held layers by 0.07 eV (3.0%), where the percentages are of those energies' mean size. Its low work function can bring the program's warning of density in the vacuum, but 7.5 Å more vacuum moved the energies of NH₃, NH₂ and Br by at most 0.001 eV (0.1% of their binding). Vibrations are taken on a rigid slab, so by the reduced mass the stretch of a bond to one of its N, other than H's, can be a quarter or more too low.", "method": "Plane-wave PAW DFT. rev-vdW-DF2 made the structures and vibrations, from starts that learned potentials proposed, and r²SCAN+rVV10, optB88-vdW and RPBE are single points on those structures. optB88-vdW is close kin to rev-vdW-DF2, so their agreement shows little, and RPBE has no dispersion, so it binds large fragments too weakly. A star marks what is adsorbed. Each fragment is alone in its cell on a clean face, where a film that grows is crowded and rough. Energies are electronic, with no zero-point energy unless they say so. The slab is Hf40N40, with its lowest 40 atoms held, in a cell of 1.03 nm² by 25 Å, with a dipole correction. Its k-mesh is 2×2 shifted for structures and 3×3 for energies, which are extrapolated from a Gaussian smearing of 0.2 eV. Each energy had a search for lower electronic states. rev-vdW-DF2's also tested for a magnet, and the other methods have spin only where it found one. Free molecules and solids were relaxed in rev-vdW-DF2 too, in cells and meshes of their own, and each method has one cutoff for them and the slab. Atoms count as bonded within 1.22 times the sum of their covalent radii plus 0.1 Å, and hollows of different stacking aren't told apart. Wavenumbers are with the slab held still, so by the reduced mass the stretch of a bond to one of its atoms is too low, by up to about half where that atom is much the lighter.", "search": "The learned potential PET-MAD relaxed 112 starts, which were made by docking it at random sites. It then tried 96 changes to the lowest. Another learned potential relaxed 144 more starts. DFT relaxed 2 of the proposed structures.", "known_errors": ["Against 9 binding energies of H, O and small molecules on Ru, Rh and Ir, derived from measurements, the mean absolute error was 0.33 eV (29% of the mean size) in rev-vdW-DF2, 0.49 (43%) in r²SCAN+rVV10, 0.33 (29%) in optB88-vdW and 0.29 (25%) in RPBE. In rev-vdW-DF2, all of them were too strong. RPBE's error is mostly that of NH₃ and two alkanes, which it binds too weakly or not at all. In rev-vdW-DF2, 7 differences between them of over 0.2 eV (0.61 on average) were 25% off, and 100% had the right sign. So rev-vdW-DF2 missed our pass mark (0.2 eV and 25%, with differences under 50% off and 85% right in sign). Trends between faces are barely tested. No measured case had a halogen, a precursor or a large ligand, or was on Mo or a compound.", "In all 26 whole reactions that were checked against tabulated enthalpies (of metal halides, carbonyls and RuO₄), all four methods put the way from the gaseous precursor to the film too far uphill, by a mean 1.6 to 1.9 eV a molecule (47% to 57% of the mean size). Their spread doesn't show this error, and how it's shared among the steps is unknown.", "A random 75 early fragments were searched again, about three times as hard and from another seed. In rev-vdW-DF2 that found a state over 0.1 eV lower (3% of a mean formation energy) in 6 of them, by at most 0.8 eV. The larger ones among them had had about 50 to 65 starts on PET-MAD, where later ones have 112."], "formation_energy_eV": {"reaction": "Hf(solid) + 4 HF(g) + NH3(g) → Hf(NH2)F4* + 2.5 H2(g)", "rev-vdW-DF2": -11.83, "r²SCAN+rVV10": -12.99, "optB88-vdW": -12.45, "RPBE": -10.25, "range": "2.74 eV, 23% of their mean size (1.16 eV without RPBE)", "signs": "agree"}, "in_rev-vdW-DF2": {"bonded": "Hf to 4 Hf and 1 N; F to 1 Hf (×3); N to 1 Hf", "bonds_to_the_slab_Å": {"Hf1–N(s)": [2.25], "Hf1–Hf(s)": [3.33, 3.36, 3.36, 3.36], "F2–Hf(s)": [2.22], "F3–Hf(s)": [2.18], "F5–Hf(s)": [2.22], "N6–Hf(s)": [2.3]}, "own_bonds_Å": {"Hf1–F2": 2.06, "Hf1–F3": 2.1, "Hf1–F4": 1.93, "Hf1–F5": 2.06, "Hf1–N6": 2.18, "N6–H7": 1.02, "N6–H8": 1.02}, "bader_charge_e": -0.97, "bader_charges_e": {"Hf1": 2.65, "F2": -0.76, "F3": -0.77, "F4": -0.7, "F5": -0.77, "N6": -1.32, "H7": 0.35, "H8": 0.35}, "work_function_eV": {"clean": 2.87, "with_it": 3.75}, "d_band_centre_of_the_bonded_atoms_when_clean_eV": 1.44, "largest_move_of_a_slab_atom_Å": 0.12, "wavenumbers_cm-1": "73 80 99 111 115 122 141 162 194 306 315 345 370 399 423 441 475 488 591 658 696 1487 3350 3431", "poses_and_their_eV_above_it_on_the_structures_mesh": [["Hf to 4 Hf and 1 N; F to 1 Hf (×3); N to 1 Hf", 0.0], ["Hf to 4 Hf and 1 N; F to 1 Hf (×4)", 0.43]], "structure_Å": "Hf1 0.00 0.00 2.35; F2 0.87 1.85 2.14; F3 1.87 -0.93 2.10; F4 0.16 -0.08 4.27; F5 -0.96 -1.81 2.14; N6 -1.95 0.97 2.26; H7 -1.98 1.90 2.70; H8 -2.71 0.43 2.69; Hf(s) 1.01 2.10 -0.07; Hf(s) 2.05 -1.03 -0.07; Hf(s) -2.11 1.06 -0.03; Hf(s) -1.08 -2.06 -0.07; N(s) -0.02 0.01 0.10"}, "run_times": ["a search for a fragment's poses with the learned potential PET-MAD (88 atoms): 423 s on 16 vCPUs (Intel Xeon).", "relaxations with a learned potential, and not DFT (88 atoms): 25 s on one shared H100.", "rev-vdW-DF2 relaxation of a slab, 3 runs (80 to 88 atoms): 41 to 594 s each on 16 vCPUs (AMD EPYC, Intel Xeon).", "rev-vdW-DF2 single point on a slab, with a search for lower electronic states, 3 runs (80 to 88 atoms): 50 to 1,097 s each on 16 vCPUs (AMD EPYC, Intel Xeon).", "r²SCAN+rVV10 single point on a slab, with a search for lower electronic states, 2 runs (80 to 88 atoms): 185 to 260 s each on 16 vCPUs (AMD EPYC, Intel Xeon).", "optB88-vdW single point on a slab, with a search for lower electronic states, 2 runs (80 to 88 atoms): 68 to 294 s each on 16 vCPUs (AMD EPYC, Intel Xeon).", "RPBE single point on a slab, with a search for lower electronic states, 2 runs (80 to 88 atoms): 58 to 60 s each on 16 vCPUs (AMD EPYC).", "rev-vdW-DF2 force constants of an adsorbate by finite differences in the DFT code, 2 runs (88 atoms): 386 to 834 s each on 16 vCPUs (AMD EPYC, Intel Xeon)."]}